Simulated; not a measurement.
{"formula": "NbAu4Zn", "space_group": "P4/mmm", "property": "Mössbauer parameters", "of": {"nucleus": "197Au"}, "method": {"name": "r²SCAN", "program": "dft", "known_error": "Those of linear gold(I) were 11 to 38% too small, and those of square-planar gold(III) up to 1.9 mm/s off, most of all where the measured one is near zero."}, "notes": ["Spin–orbit coupling is left out, which can move the gradients at and beside Au. In our tests it moved some heavy elements' by next to nothing, and Bi's in Bi₂Se₃ by over half.", "The line was fitted to shifts from −1.47 to +2.45 mm/s, so one outside that range may be further off."], "structure": {"cell": {"a": 2.955, "c": 11.591}, "sites": [["Nb", "1a", 0, 0, 0], ["Au", "2g", 0, 0, 0.3516], ["Au", "2h", 0.5, 0.5, 0.1689], ["Zn", "1d", 0.5, 0.5, 0.5]], "relaxed_in": "r²SCAN", "starting_structure": "a calculated one from the Alexandria database"}, "values": {"sites": {"Au1": {"isomer_shift_mm_per_s": null, "quadrupole_splitting_mm_per_s": 0.57, "Vzz_1e21_V_per_m2": 5.41, "asymmetry": 0, "Vzz_axis": "along c"}, "Au2": {"isomer_shift_mm_per_s": null, "quadrupole_splitting_mm_per_s": -0.62, "Vzz_1e21_V_per_m2": -5.86, "asymmetry": 0, "Vzz_axis": "along c"}}}, "ground_state": {"method": "r²SCAN", "program": "dft", "energy_above_hull_meV_per_atom": 9, "magnetic_order": "none"}, "notes_on_the_results": {"notes": ["The parameters are for atoms at rest. Velocities are for the γ ray of 77.3 keV. The splitting has the sign of eQVzz, for the ground level's tabulated quadrupole moment Q of +547 mb (Stone, IAEA, INDC(NDS)-0833, 2021). A site's number counts its element's sites in the structure's order.", "At Au1 the isomer shift comes out as +1.14 mm/s.", "At Au2 the isomer shift comes out as +2.80 mm/s.", "By Löwdin's projections in the DFT code, Au1's d orbitals hold 9.78 electrons, and dxy + dx²−y² − (dxz + dyz)/2 − dz² is 0.00, with z along the axis of Vzz; Au2's d orbitals hold 9.62 electrons, and dxy + dx²−y² − (dxz + dyz)/2 − dz² is +0.03, with z along the axis of Vzz. These counts move charge from anions to cations, so they compare only between sites with like neighbours, and to about 0.03 electron. A positive imbalance makes Vzz more positive, but uneven p orbitals, which aren't counted, often outweigh it.", "The isomer shift is against a source in Pt, from the density at the nucleus by a straight line that is fitted to the measured shifts of 12 sites. It misses those by nearly a fifth of their range, so the shift isn't given as a value."]}, "run_times": {"this_property": ["r²SCAN single point with electric field gradients (6 atoms, 3,920 k-points): 90 s on 4 vCPUs (Intel Xeon).", "r²SCAN single point with electric field gradients on a coarser k-mesh as a check (6 atoms, 1,800 k-points): 28 s on 4 vCPUs (Intel Xeon).", "r²SCAN single point (6 atoms, 864 k-points): 9 s on 4 vCPUs (AMD EPYC).", "Together these used 8.5 vCPU-minutes."]}}